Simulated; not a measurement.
{"formula": "C18H4F4N4S4", "space_group": "P-1", "property": "refractive index and optical absorption", "method": {"name": "r²SCAN+rVV10 by independent particles, moved to HSE06's gap, without excitons, local fields, phonons or spin–orbit coupling", "program": "dft", "known_error": "In our tests on three crystals of molecules or rare-gas atoms the refractive index was 6 to 9% too high, partly because their relaxed cells are denser than the measured ones."}, "notes": ["Local fields, which are strong in a molecule or a molecular ion, would lower the index most along its bonds, and can halve the birefringence.", "The onsets rest on HSE06's gap, which is too narrow in such crystals, and leave out excitons, which lower a real edge and so take back much of that error, or reverse it. In our two tests, that gap lay 0.3 and 0.4 eV above the measured edge of absorption.", "Coordinates of k are in the reciprocal axes of the conventional cell."], "caution": "The crystal's structure or ground state is in some doubt; see the notes after the results.", "structure": {"cell": {"a": 4.291, "b": 6.5, "c": 14.861, "alpha": 82.45, "beta": 91.92, "gamma": 77.38}, "sites": [["C", "2i", 0.0483, 0.0135, 0.1245], ["C", "2i", 0.0619, 0.6133, 0.8581], ["C", "2i", 0.0882, 0.2217, 0.0992], ["C", "2i", 0.0853, 0.469, 0.4648], ["C", "2i", 0.1401, 0.0327, 0.8068], ["C", "2i", 0.2546, 0.6554, 0.7863], ["C", "2i", 0.2909, 0.8676, 0.76], ["C", "2i", 0.3998, 0.2434, 0.3526], ["C", "2i", 0.4307, 0.4576, 0.3254], ["H", "2i", 0.0303, 0.4538, 0.8793], ["H", "2i", 0.177, 0.1918, 0.7873], ["N", "2i", 0.4011, 0.4929, 0.7421], ["N", "2i", 0.4685, 0.9144, 0.6891], ["S", "2i", 0.179, 0.2026, 0.4471], ["S", "2i", 0.229, 0.6492, 0.3881], ["F", "2i", 0.2032, 0.8611, 0.0794], ["F", "2i", 0.2801, 0.2541, 0.0324]], "relaxed_in": "r²SCAN+rVV10", "starting_structure": "a measured one from the Crystallography Open Database"}, "values": {"refractive_index_at_long_wavelengths": 2.24, "electronic_permittivity": 5.02, "refractive_index_at_589_nm": 3.13, "refractive_index_at_589_nm_by_polarisation": {"at 40° from a": 1.66, "at 16° from b": 2.14, "at 37° from c": 4.69}, "birefringence_at_long_wavelengths": 1.316, "birefringence_at_589_nm": 3.035, "abbe_number": null, "onset_of_direct_absorption_at_1_per_μm_eV": 2.16, "onset_above_band_gap_eV": 0.34, "onset_of_direct_absorption_at_10_per_μm_eV": 2.19, "direct_absorption_at_589_nm_per_μm": 0, "efficiency_of_an_ideal_solar_cell_0.5_μm_thick_by_direct_absorption_percent": 13.4}, "ground_state": {"method": "r²SCAN+rVV10", "program": "dft", "energy_above_hull_meV_per_atom": 302, "magnetic_order": "none"}, "notes_on_the_results": {"notes": ["Every transition is moved up by 0.62 eV, which makes the least direct gap 2.16 eV, as in HSE06. The band gap in HSE06 is 1.82 eV, and without phonons nothing is absorbed between the two.", "The transition across r²SCAN+rVV10's least direct gap, at the zone-boundary point k = (0.5, 0.5, 0), is allowed: its Kane energy 2|p|²/m is 1.00 eV, as a mean over polarisations.", "Some polarisation reaches 1 per μm at 2.16 eV, and at 2.36 eV all of them do, a spread of 0.19 eV. The first polarisation lies at 43° from c and the last at 36° from b, 89° apart.", "Up to 9 eV, the mean ε₂, smoothed by 0.1 eV, has 7 peaks, of which the lowest in energy and the most prominent are 11 at 2.4 eV, 3.3 at 4.3 eV, 6.0 at 5.1 eV and 3.6 at 8.7 eV.", "The mean index doesn't rise from 656 nm to 486, where it is 2.68 and 1.60, so it has no Abbe number.", "Sunlight (AM1.5G) offers 19.0 mA/cm² above the band gap of 1.82 eV, of which a film 500 nm thick on a mirror, with no reflection at its front, absorbs 9.6 by direct transitions. With only the radiative loss of a perfect absorber with that gap, a film's efficiency would be 13.4%. With so indirect a gap a real film also absorbs with a phonon's help, as silicon does, and could be far more efficient.", "The remaining notes are on the crystal's structure and ground state.", "Its cell's a ends 11% longer than in the measured structure from which it began, which is beyond the usual error.", "In our tests on crystals of molecules, so narrow a gap in r²SCAN+rVV10 was typically 25 to 40% narrower than HSE06's, which may itself be too narrow."]}, "run_times": {"this_property": ["HSE06 single point with band energies (34 atoms, 40 k-points, bands at 4 k-points): 33 s on 32 vCPUs (AMD EPYC).", "r²SCAN+rVV10 single point with independent-particle optics (34 atoms, 48 k-points, 24-point k-mesh for the optics, 165 bands, k·p interpolation between the k-points): 25 s on 16 vCPUs (AMD EPYC).", "r²SCAN+rVV10 single point with independent-particle optics (34 atoms, 48 k-points, 1 k-point for the optics, 47 empty bands): 22 s on 16 vCPUs (AMD EPYC).", "Together these used 30 vCPU-minutes."]}}